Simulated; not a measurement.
{"formula": "CsIn2Sn2Br7", "space_group": "Imm2", "property": "spin–orbit splittings at the band edges", "method": {"name": "r²SCAN with spin–orbit coupling", "program": "dft", "known_error": "In our tests on 11 semiconductors with no atom heavier than tellurium, r²SCAN's split-off energies were typically 5% under the measured ones (in Carrier and Wei, arXiv:cond-mat/0403409), while its gaps are usually too narrow, and its spin splittings have had only one test against measurement (Sakano et al., arXiv:1205.3005)."}, "notes": ["The bands, and so the gap, were made self-consistent with spin–orbit coupling, with no atom moved.", "Coordinates of k are in the reciprocal axes of the conventional cell.", "The remaining notes are on the crystal's structure and ground state.", "The gap of a halide in r²SCAN+rVV10 is typically 25 to 35% too narrow, by our tests.", "With spin–orbit coupling a gap in r²SCAN+rVV10 is usually too narrow, so it needn't be nearer the real one than the gap without."], "structure": {"cell": {"a": 5.872, "b": 23.7, "c": 6.356}, "sites": [["Cs", "2a", 0, 0, 0], ["In", "4d", 0, 0.2842, 0.402], ["Sn", "4d", 0, 0.3825, 0.0128], ["Br", "2b", 0, 0.5, 0.1102], ["Br", "4d", 0, 0.1179, 0.5153], ["Br", "4d", 0, 0.2598, 0.8629], ["Br", "4d", 0, 0.4087, 0.6003]], "relaxed_in": "r²SCAN+rVV10", "starting_structure": "a calculated one from the Alexandria database"}, "values": {"r²SCAN_gap_without_the_coupling_eV": 1.56, "r²SCAN_gap_with_the_coupling_eV": 1.41, "valence_top_at": "zone-boundary point k = (0.5, 0.5, 0.5)", "conduction_bottom_at": "zone-boundary point k = (0.5, 0.5, 0.5)", "valence_spin_splitting_meV": 51, "conduction_spin_splitting_meV": 120}, "ground_state": {"method": "r²SCAN+rVV10", "program": "dft", "energy_above_hull_meV_per_atom": 75, "magnetic_order": "none"}, "notes_on_the_results": {"notes": ["Without the coupling, neither edge is a threefold level that lies clear of the other bands, so no split-off energy is given.", "Spins at the valence edge: the band's two branches lie 51 meV apart, with their spins along [0 0 1]. The edge is a valley away from the k-points at which time reversal makes them meet, so it has no linear coefficient. Of such points the band comes nearest to the edge at the zone-boundary point k = (0.5, 0, 0.5), 24 meV lower, near which its branches part by 2αk, with α of 0.30 eV Å along [0 1 0], 0.17 roughly along [2 0 3], and next to nothing at right angles to both.", "Spins at the conduction edge: the band's two branches lie 120 meV apart, with their spins along [0 0 1]. The edge is a valley away from the k-points at which time reversal makes them meet, so it has no linear coefficient. Of such points the band comes nearest to the edge at the zone-boundary point k = (0.5, 0, 0.5), 64 meV higher, near which its branches part by 2αk, with α of 1.38 eV Å roughly along [1 0 0], 0.79 along [0 1 0], and next to nothing at right angles to both."]}, "run_times": {"this_property": ["r²SCAN single point, 2 runs (12 atoms): 18 s (25 k-points) and 41 s (100 k-points) on 4 vCPUs (Intel Xeon).", "r²SCAN single point with band energies (12 atoms, 25 k-points, bands at 60 k-points): 15 s on 16 vCPUs (Intel Xeon).", "r²SCAN single point with band energies (12 atoms, 25 k-points, bands at 26 k-points): 44 s on 4 vCPUs (Intel Xeon).", "r²SCAN+SOC single point with band energies (12 atoms, 25 k-points, with a search for the band edges over many further k-points): 2.0 min on 16 vCPUs (Intel Xeon).", "Together these used 43 vCPU-minutes."]}}